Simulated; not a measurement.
{"formula": "BaAu2As2", "space_group": "P2_1/m", "property": "orbital make-up of the electronic states", "method": {"name": "r²SCAN, with Löwdin's projections of the states", "program": "our DFT code", "known_error": "In our tests on 61 crystals, our DFT code and VASP agreed within 0.05 eV on a centre and 1 point on a share nine times in ten, but another choice of orbitals often changes a share by 10 to 60% of itself, and typically moves a centre by 0.1 eV, or by 0.3 for an early metal's d and 0.7 for a metal's p."}, "notes": ["Our DFT code projects the states on free atoms' orbitals, made orthogonal by Löwdin's method, and our own script averages over energy, so counts and shares are approximate.", "A shell's centre is the mean energy of the middle 80% of its filled states, over all its element's atoms, and its marks are the means around their 10% and 90% points. Its count includes its share of the bonds, so a formally empty shell has one too.", "Energies are from the Fermi level, and states are counted down to −12 eV, or −17 for Ba 5p, As 4s and As 4p. A shell may have gaps between its marks, so its centre is a mean and needn't be a level. Weight in a distant band can pull a mark far out, and the centre too.", "Densities of states are of both spins, and are converged to about 5%, except beside narrow peaks and in dips. Those at the Fermi level are averaged over about 0.1 eV, so beside a steep edge they take in its tail.", "The rest of the states lies in shells that aren't named, such as most elements' outer s, or in no orbital, as between the atoms. Most metals' empty p shells aren't projected on, so their neighbours' counts and shares take in part of that weight.", "The empty d shell of Ba is projected on for the shares, and not for the counts.", "The d shell of Ba is wide enough to take in part of the neighbours' states, so its weight at the Fermi level can be too high.", "These states are calculated without spin–orbit coupling, which would split Au 5d and Ba 5p."], "caution": "The crystal's structure or ground state is in some doubt; see the notes after the results.", "values": {"filled_shells": {"Ba 5p": {"electrons_per_atom": 6.0, "centre_eV": -13.63, "lower_mark_eV": -13.9, "upper_mark_eV": -12.6}, "Au 5d": {"electrons_per_atom": 9.6, "centre_eV": -4.77, "lower_mark_eV": -6.0, "upper_mark_eV": -3.0}, "As 4s": {"electrons_per_atom": 1.8, "centre_eV": -10.97, "lower_mark_eV": -12.6, "upper_mark_eV": -4.4}, "As 4p": {"electrons_per_atom": 4.0, "centre_eV": -3.32, "lower_mark_eV": -6.4, "upper_mark_eV": -0.6}}, "states_at_the_fermi_level_per_eV_per_atom": 0.41, "mean_states_per_eV_per_atom_in_ranges_from_the_fermi_level": {"−1.5 to 0 eV": 0.46, "−0.3 to 0 eV": 0.37, "0 to 0.3 eV": 0.37, "0 to 1.5 eV": 0.26}, "shares_at_the_fermi_level_percent": {"As 4p": 61, "Au 5d": 19, "Ba 5d": 10, "As 4s": 3, "the rest": 8}, "states_at_the_fermi_level_per_eV_per_atom_of_its_element": {"Ba 5d": 0.21, "Au 5d": 0.19, "As 4s": 0.029, "As 4p": 0.62}}, "structure": {"cell": {"a": 4.796, "b": 4.685, "c": 10.332, "beta": 90.24}, "sites": [["Ba", "2e", 0.2463, 0.25, 0.249], ["Au", "2e", 0.2509, 0.25, 0.8821], ["Au", "2e", 0.7002, 0.25, 0.4936], ["As", "2e", 0.2066, 0.25, 0.6282], ["As", "2e", 0.7484, 0.25, 0.9991]], "relaxed_in": "r²SCAN", "starting_structure": "a calculated one, made by putting other elements into a structure from the Materials Project or the Crystallography Open Database and relaxing it with the learned potential PET-OMat"}, "ground_state": {"method": "r²SCAN", "program": "our DFT code", "energy_above_hull_meV_per_atom": 55, "magnetic_order": "none"}, "notes_on_the_results": {"notes": ["Within 1.5 eV of the Fermi level the density of states, per eV and atom and averaged over about 0.1 eV, is highest (0.58) at −1.35 eV. Within 1.5 eV of the Fermi level it is lowest (0.17) at +0.75 eV.", "The remaining notes are on the crystal's structure and ground state.", "Learned potentials relaxed some other structures of this formula and put them higher, and DFT didn't calculate them, so one may still be lower."]}, "run_times": {"this_property": ["Our DFT code, r²SCAN single point with density of states, 2 runs (10 atoms, 256 k-points, 1,372-point k-mesh for the density of states): 46 to 48 s each on 16 vCPUs (AMD EPYC).", "Of these, the runs added for the analysis of the shells (methods run: r²SCAN) used 12 vCPU-minutes.", "Of these, the runs added for the analysis of the Fermi level (methods run: r²SCAN) used 13 vCPU-minutes.", "A calculation may also rest on runs that weren't added for it."]}}